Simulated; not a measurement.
{"formula": "Rb2VS3", "space_group": "Cmcm", "property": "Bader charges", "method": {"name": "r²SCAN+rVV10, with Bader's analysis of the density", "program": "our DFT code", "known_error": "In our tests on over 100 crystals, our DFT code's and VASP's mean charges of an element differed by 0.01 e in the median, and by about 0.3 e at most, in perchlorates, where our DFT code's match a calculation with all the electrons."}, "notes": ["A Bader charge is not an oxidation state: in a salt it's usually smaller, and in an alloy it also counts how the atoms share the space.", "Our own script averages the atoms' charges, and gives any maximum of the density on a bond between two like atoms of a non-metal or metalloid to those atoms.", "The remaining notes are on the crystal's structure and ground state.", "Without a U, the gap in r²SCAN+rVV10 of a compound with moments on an open d shell can be several times too narrow.", "r²SCAN+rVV10 can choose the wrong magnetic order, or give one to a crystal that really has none."], "caution": "The crystal's structure or ground state is in some doubt; see the notes after the results.", "values": {"mean_charges_e": {"Rb": 0.82, "V": 1.59, "S": -1.08}, "mean_basin_volumes_Å3": {"Rb": 27.7, "V": 9.8, "S": 32.7}}, "structure": {"cell": {"a": 11.677, "b": 8.681, "c": 6.443}, "sites": [["Rb", "8g", 0.157, 0.1673, 0.25], ["V", "4c", 0, 0.5878, 0.25], ["S", "4c", 0, 0.837, 0.25], ["S", "8e", 0.3691, 0, 0]], "relaxed_in": "r²SCAN+rVV10", "starting_structure": "a calculated one from the Alexandria database"}, "ground_state": {"method": "r²SCAN+rVV10", "program": "our DFT code", "energy_above_hull_meV_per_atom": 27, "magnetic_order": "ferromagnetic", "kind_of_order_is_decided_in_this_method": false}, "notes_on_the_results": {"notes": ["The remaining notes are on the crystal's structure and ground state.", "Another structure of this formula, one built by analogy with a form of Rb₂VSe₃, in space group P-1, lies 24 meV per atom below the crystal.", "The magnetic order is undecided, since the lowest states are too close to rank with confidence."]}, "run_times": {"this_property": ["Our DFT code, r²SCAN+rVV10 single point with Bader charges (12 atoms, 192 k-points, spin-polarised): 19 s on 16 vCPUs (AMD EPYC)."]}}